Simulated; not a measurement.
{"formula": "ThPdIn", "space_group": "P-62m", "property": "optical response and colour of a metal", "method": {"name": "r²SCAN", "program": "dft", "known_error": "In our tests on 21 metals, its reflectance near 633 nm missed the measured one by 4 percentage points in the median, but by 19 to 28 in copper, TiN and AuAl₂, and in an earlier test by 38 in VN."}, "notes": ["The spectrum is that of independent particles, without local fields or spin–orbit coupling. The free electrons' damping isn't calculated, but taken as 0.1 eV. The transitions between bands are smeared by 0.1 eV, and their lifetimes, which would smooth peaks and dips, are left out.", "A reflectance is a flat surface's at normal incidence, and the colour is that of its mirror reflection in daylight. They and ε are means over polarisations. The film is free-standing and has that mean ε, and the sunlight is AM1.5G. The sphere is far smaller than the wavelength, and a value for a range is a mean over photon energy.", "The lowest plasmon is taken as the first energy at which ε₁ rises through zero with an ε₂ under 2, or under 5 if that zero is sharp. The strongest peak of energy loss can lie far higher. Over 8 eV ε₁ often grazes zero, so the plasmon can be many eV wide, and another zero could have counted. Its energy hasn't been tested against measurement."], "values": {"unscreened_plasma_energy_of_free_electrons_eV": 2.85, "least_unscreened_plasma_energy_over_polarisations_eV": 2.38, "polarisation_of_plasmon_and_onset": "along c", "lowest_plasmon_eV": 13.3, "interband_onset_eV": null, "reflectance_percent": {"450 nm": 53, "550 nm": 56, "633 nm": 59, "650 nm": 58}, "permittivity_at_633_nm": {"ε1": -0.57, "ε2": 27}, "interband_ε2": {"0.5 eV": 33, "0.75 eV": 35, "1 eV": 40, "1.25 eV": 38, "1.5 eV": 30, "2 eV": 27, "3 eV": 11, "5 eV": 12}, "plasmonic_quality_−ε1/ε2_at_633_nm": 0.02, "colour_CIELAB": {"L*": 80, "a*": 0, "b*": 5, "C*": 5}, "sunlight_absorbed_by_an_opaque_piece_percent": 42, "daylight_through_a_10_nm_film_percent": 21, "width_of_hyperbolic_range_eV": 0.0, "absorption_of_a_small_sphere_in_water_um2_per_um3": {"400 to 700 nm": 17, "700 to 1350 nm": 4.1}, "mean_interband_ε2_from_800_to_2500_nm": 37}, "structure": {"cell": {"a": 7.576, "c": 4.224}, "sites": [["Th", "3f", 0.416, 0, 0], ["Pd", "1a", 0, 0, 0], ["Pd", "2d", "1/3", "2/3", 0.5], ["In", "3g", 0.7544, 0, 0.5]], "relaxed_in": "r²SCAN", "starting_structure": "a calculated one from the Open Quantum Materials Database"}, "ground_state": {"method": "r²SCAN", "program": "dft", "energy_above_hull_meV_per_atom": 0, "magnetic_order": "none"}, "notes_on_the_results": {"notes": ["The free electrons' plasma energy is 2.85 eV (2.4 across c and 3.6 along c). The plasmon is given for light polarised along c, where the crystal conducts best. That polarisation's ε₁ first rises through zero at 0.56 eV, but with an ε₂ of 48 that is too damped to count as a plasmon. The lowest zero that is sharp, or has little loss, is the plasmon at 13.30 eV.", "Up to 8 eV, the mean ε₂ of the transitions between bands has local peaks of 40 at 1.0 eV and 12 at 5.0 eV. For light polarised along c, the ε₂ of the transitions between bands is already over 1 at 0.3 eV, the lowest energy that is looked at, so no onset is given. A clear window, in which it stays under 1 just above the plasmon, is looked for only where the plasmon lies under 5 eV.", "At 633 nm, by axis, ε is 0.56 + 31i across c and −2.8 + 19i along c. Depending on the polarisation, it reflects 60% across c and 56% along c, a contrast of 5 points by the unrounded values.", "The absorption of a small sphere of it in water has no strong, clear peak between 0.5 and 5 eV, but rises to 43 μm² per μm³ by 5 eV. The sphere's plasmon needs ε₁ near −3.5 and a small ε₂.", "From 2.90 eV to 3.58 eV, ε₁ is negative for one polarisation and positive for another, and that is the widest of several such stretches. But to count as hyperbolic it has to be larger in size than ε₂ in both, and no such range is 0.05 eV wide. Within that stretch it comes nearest at 3.14 eV, where ε is −1.7 + 10i across c and 1.4 + 9.1i along c."]}, "run_times": {"this_property": ["r²SCAN single point with independent-particle optics (9 atoms, 360 k-points, 110 empty bands): 61 min on 4 vCPUs (AMD EPYC)."]}}